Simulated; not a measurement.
{"material": "amorphous SiO₂/largely crystalline HfO₂ with an oxide layer of 75% Sr and 25% Al", "family": "dipole layers between amorphous silica and largely crystalline hafnia", "design": {"dopant": "Al", "codopant": "Sr", "share": 75}, "added_cations_1e14_per_cm2": {"Al": 1.81, "Sr": 5.44}, "method": "Learned potentials made this structure. NEP89 quenched the two films, and PET-MAD relaxed them, and then, with every mass set to 25 u, melted the middle of the stack at 5000 K, held it at 3200 K for 4.5 ps, cooled it to 1400 K in 9 ps and then to 100 K, and relaxed it. r²SCAN at 500 eV (PAW, Γ point, dipole correction) then relaxed it for up to 12 steps, towards 0.12 eV/Å. Atoms tagged 0 stayed where the potentials put them, and those tagged 2 moved as one body. The undoped stacks' and crystalline oxides' values were calculated beforehand in the DFT code, with the same PAW files. A threshold shift is the vacuum step of a blank, which is the same stack with a layer of HfO₂, less this stack's.", "check_against_measurements": "This method missed its check: for six elements, differences between mean shifts were 0.32 V off, where 0.25 was allowed and predicting no change gives 0.44. That supports a large change's direction, and not its size. The other quantities are unchecked. Measured with Al alone, in other stacks: +40 mV for each 10¹⁴/cm² (Suarez-Segovia et al., IEEE Electron Device Letters), and +0.12 V for 0.56 nm of its oxide (Zheng et al., IEEE Transactions on Electron Devices, 2022). Measured with Sr alone, in other stacks: the most negative of five caps of unknown dose (Kirsch et al., Applied Physics Letters, 2008), whose shifts were 0.25 to 0.6 V in size (Sivasubramani et al., VLSI Symposium 2007).", "limits": "There is no silicon channel, gate metal or fixed charge, and the layer was put at the interface by hand. The potentials have no explicit long-range electrostatics. PET-MAD's energies favour large dipoles more than r²SCAN's do, so it probably exaggerates differences between layers. The slab's free faces can set its gap. The melt's height is fixed by an assumed volume for each oxide, which the added thickness mostly repeats.", "note": "This is one small glass. Its step scatters from glass to glass by 0.6 to 1.2 V, depending on the layer, so only the mean of many is a prediction. A state's shares are as the DFT code divides it among the atoms, and another division would give other shares.", "zero_of_the_shifts": "The blank only adds HfO₂ to HfO₂, which should shift nothing, yet its vacuum step lies 0.26 ± 0.05 V from that of the stack with no layer, for an unknown cause. So the zero of these shifts is unsure by about that much, and those from the blank were mostly more negative than the measured ones.", "threshold_shift_of_all_cells_V": {"mean": -0.864, "standard_error": 0.083, "cells": 128, "mean_from_the_stack_with_no_layer": -0.599}, "r2SCAN": {"vacuum_step_hafnia_less_silica_eV": 0.309, "slab_gap_eV": 3.298, "highest_filled_state_shares": {"Si": 0.0, "O": 0.93, "Hf": 0.04, "Sr": 0.03, "Al": 0.0}, "lowest_empty_state_shares": {"Si": 0.31, "O": 0.64, "Hf": 0.0, "Sr": 0.05, "Al": 0.0}, "threshold_shift_V": -1.91, "largest_force_left_eV_per_angstrom": 0.048, "dopants": {"Al": {"effective_coordination_number": 3.91, "oxygen_bond_angstrom": 1.773, "share_of_its_oxygens_on_Si": 0.71, "share_of_its_oxygens_on_Hf": 0.29}, "Sr": {"effective_coordination_number": 4.59, "oxygen_bond_angstrom": 2.477, "share_of_its_oxygens_on_Si": 0.74, "share_of_its_oxygens_on_Hf": 0.35}}, "Si_O_Si_bridges": 40, "oxygens_on_one_Si": 16, "O_O_bonds": 0}, "structure_from_the_learned_potentials": {"cell_angstrom": [10.5, 10.5, 29.0], "elements": "Si Si Si Si O Si O O O O O O O O Si O Si O O O O Si Si O Si O Si Si O Si O Si O O Si O O Si Si O Si O O O Si O Si O O O O O O O O Si O O O Si O O O O O O Si O O O Si O O O O Hf Hf Hf O O Hf O Hf O Hf O O Hf O O Hf Hf O O Hf Hf O O Hf Hf O O O O Hf O O Hf O Hf O O Hf O O O O O O O Hf O O O O Hf Hf O O O O O Hf Hf O O O O O O O O Hf Hf O Sr Sr Al O O Sr O O Sr O Sr Al O O Sr O", "tags": "10110101010010101001100110010000001010010001110011011111001011010101111012222222211112211112212111111122111221212121221211121121221112221212222211111111111111111", "positions_angstrom": [[3.56, 1.441, 11.122], [0.029, 0.477, 6.286], [6.337, 2.318, 16.139], [1.148, 0.766, 9.704], [0.359, 4.674, 5.647], [7.541, 2.558, 10.977], [9.82, 3.483, 7.669], [7.527, 0.937, 11.044], [0.684, 6.24, 7.857], [6.222, 6.449, 12.062], [0.181, 1.954, 5.635], [3.672, 9.9, 7.939], [6.768, 9.068, 11.732], [10.15, 7.222, 5.658], [4.895, 3.638, 9.567], [7.643, 7.976, 5.736], [10.124, 6.528, 9.033], [6.54, 6.491, 7.534], [8.519, 3.264, 5.366], [4.228, 0.094, 10.423], [7.145, 7.731, 14.118], [5.299, 6.483, 8.546], [2.772, 0.63, 7.337], [7.77, 3.128, 12.41], [7.25, 9.977, 10.488], [7.267, 3.893, 7.589], [9.726, 9.904, 8.807], [4.271, 2.874, 13.8], [4.418, 3.445, 8.038], [9.18, 8.419, 6.163], [9.658, 9.838, 5.487], [4.358, 3.107, 6.468], [4.987, 6.878, 5.456], [2.139, 1.494, 8.565], [2.514, 4.492, 15.255], [1.559, 10.446, 6.495], [4.062, 1.63, 12.669], [0.732, 6.16, 6.227], [6.57, 6.749, 5.946], [6.294, 10.016, 9.146], [3.713, 6.039, 6.118], [9.44, 8.628, 7.782], [3.912, 6.239, 7.722], [6.145, 2.856, 10.145], [4.721, 9.59, 9.181], [0.899, 7.715, 15.728], [8.556, 4.02, 8.544], [9.779, 0.637, 7.731], [3.687, 2.952, 10.459], [9.715, 9.09, 14.192], [2.232, 6.563, 5.725], [10.115, 0.892, 10.114], [5.192, 5.275, 9.677], [9.391, 6.258, 14.676], [8.582, 3.222, 9.903], [0.723, 9.102, 14.91], [7.074, 5.351, 5.296], [8.817, 5.601, 8.867], [1.037, 4.584, 16.076], [9.993, 3.36, 6.058], [0.052, 7.124, 10.38], [1.983, 1.003, 11.104], [3.708, 4.437, 5.77], [0.891, 9.654, 9.22], [3.584, 1.677, 6.379], [2.763, 3.065, 14.462], [7.146, 3.866, 5.964], [4.84, 4.235, 13.246], [4.904, 7.932, 9.316], [8.66, 9.355, 9.95], [6.236, 7.879, 12.759], [5.812, 2.971, 5.734], [2.467, 5.559, 18.157], [0.705, 6.646, 23.652], [7.709, 6.646, 23.644], [4.208, 0.027, 22.174], [5.958, 2.692, 23.274], [7.708, 0.029, 22.176], [5.958, 4.162, 21.882], [9.46, 6.691, 21.689], [9.457, 2.691, 23.281], [4.736, 8.178, 13.318], [4.161, 9.418, 18.297], [10.124, 8.327, 18.775], [0.804, 9.773, 18.082], [5.959, 6.69, 21.689], [9.459, 4.162, 21.89], [4.127, 4.237, 18.192], [4.294, 7.985, 19.841], [4.246, 5.472, 19.978], [7.65, 9.413, 18.177], [7.708, 5.277, 22.171], [7.704, 3.839, 23.702], [0.687, 5.711, 19.994], [0.708, 5.279, 22.177], [7.793, 4.255, 18.044], [2.586, 0.389, 18.062], [5.978, 5.373, 17.97], [0.746, 4.279, 18.297], [2.488, 1.711, 19.554], [7.336, 3.665, 16.034], [2.404, 3.074, 17.96], [2.455, 1.443, 21.692], [2.457, 9.415, 21.89], [9.427, 1.65, 19.516], [0.707, 0.317, 19.935], [3.86, 4.806, 16.099], [0.706, 0.029, 22.177], [5.96, 1.439, 21.691], [5.982, 6.821, 19.52], [2.454, 6.693, 21.693], [0.674, 2.877, 19.8], [4.208, 5.278, 22.173], [4.262, 2.831, 19.714], [4.21, 6.644, 23.647], [7.689, 8.018, 19.684], [9.457, 9.414, 21.885], [4.209, 3.837, 23.7], [5.926, 0.067, 18.216], [5.959, 9.411, 21.885], [5.905, 1.548, 19.542], [7.242, 1.02, 16.108], [7.611, 2.792, 19.407], [0.707, 1.397, 23.652], [2.075, 5.668, 14.172], [9.344, 6.779, 19.595], [2.458, 2.691, 23.277], [7.744, 0.327, 20.043], [7.706, 9.088, 23.702], [0.705, 9.089, 23.702], [4.178, 0.312, 20.081], [8.233, 8.453, 16.568], [2.6, 6.84, 19.636], [2.457, 7.942, 23.278], [4.208, 9.086, 23.701], [0.708, 3.839, 23.704], [7.676, 5.457, 19.979], [7.708, 1.396, 23.651], [9.387, 0.294, 18.002], [4.207, 1.395, 23.646], [2.458, 4.164, 21.888], [9.457, 1.442, 21.695], [5.958, 7.94, 23.274], [9.457, 7.94, 23.275], [1.712, 9.344, 13.666], [3.826, 6.108, 12.21], [3.847, 10.162, 14.411], [8.668, 7.881, 14.99], [9.597, 2.998, 17.811], [9.413, 5.507, 17.994], [0.096, 9.21, 11.815], [2.23, 8.405, 18.508], [5.576, 2.674, 17.572], [5.228, 7.096, 15.904], [0.752, 10.273, 16.047], [7.35, 4.947, 13.668], [0.563, 6.116, 15.14], [5.907, 8.097, 17.952], [5.204, 2.16, 14.931], [9.473, 1.504, 15.835], [4.009, 9.018, 16.388]]}, "structure_after_r2SCAN": {"cell_angstrom": [10.5, 10.5, 29.0], "elements": "Si Si Si Si O Si O O O O O O O O Si O Si O O O O Si Si O Si O Si Si O Si O Si O O Si O O Si Si O Si O O O Si O Si O O O O O O O O Si O O O Si O O O O O O Si O O O Si O O O O Hf Hf Hf O O Hf O Hf O Hf O O Hf O O Hf Hf O O Hf Hf O O Hf Hf O O O O Hf O O Hf O Hf O O Hf O O O O O O O Hf O O O O Hf Hf O O O O O Hf Hf O O O O O O O O Hf Hf O Sr Sr Al O O Sr O O Sr O Sr Al O O Sr O", "tags": "10110101010010101001100110010000001010010001110011011111001011010101111012222222211112211112212111111122111221212121221211121121221112221212222211111111111111111", "positions_angstrom": [[3.554, 1.427, 11.066], [0.029, 0.477, 6.286], [6.292, 2.361, 15.945], [1.146, 0.75, 9.702], [0.359, 4.674, 5.647], [7.536, 2.552, 10.966], [9.82, 3.483, 7.669], [7.52, 0.939, 10.969], [0.684, 6.24, 7.857], [6.148, 6.488, 11.904], [0.181, 1.954, 5.635], [3.672, 9.9, 7.939], [6.7, 9.094, 11.639], [10.15, 7.222, 5.658], [4.886, 3.643, 9.567], [7.643, 7.976, 5.736], [10.122, 6.523, 9.028], [6.54, 6.491, 7.534], [8.519, 3.264, 5.366], [4.239, 0.084, 10.386], [7.057, 7.726, 13.987], [5.299, 6.483, 8.546], [2.772, 0.63, 7.337], [7.801, 3.075, 12.408], [7.229, 9.986, 10.424], [7.267, 3.893, 7.589], [9.726, 9.904, 8.807], [4.209, 2.911, 13.657], [4.418, 3.445, 8.038], [9.18, 8.419, 6.163], [9.658, 9.838, 5.487], [4.358, 3.107, 6.468], [4.987, 6.878, 5.456], [2.139, 1.494, 8.565], [2.42, 4.509, 15.051], [1.559, 10.446, 6.495], [4.07, 1.616, 12.586], [0.732, 6.16, 6.227], [6.57, 6.749, 5.946], [6.296, 10.034, 9.062], [3.713, 6.039, 6.118], [9.44, 8.628, 7.782], [3.912, 6.239, 7.722], [6.139, 2.872, 10.145], [4.734, 9.589, 9.156], [0.795, 7.716, 15.613], [8.556, 4.02, 8.544], [9.779, 0.637, 7.731], [3.662, 2.934, 10.402], [9.642, 9.084, 14.045], [2.232, 6.563, 5.725], [10.11, 0.89, 10.092], [5.178, 5.271, 9.658], [9.318, 6.272, 14.475], [8.579, 3.224, 9.899], [0.65, 9.089, 14.766], [7.074, 5.351, 5.296], [8.817, 5.601, 8.867], [0.945, 4.575, 15.86], [9.993, 3.36, 6.058], [0.054, 7.103, 10.379], [1.986, 0.981, 11.083], [3.708, 4.437, 5.77], [0.886, 9.646, 9.206], [3.584, 1.677, 6.379], [2.665, 3.103, 14.219], [7.146, 3.866, 5.964], [4.793, 4.242, 13.044], [4.91, 7.938, 9.292], [8.642, 9.352, 9.916], [6.15, 7.898, 12.638], [5.812, 2.971, 5.734], [2.394, 5.57, 17.915], [0.62, 6.636, 23.419], [7.623, 6.636, 23.412], [4.123, 0.017, 21.942], [5.872, 2.682, 23.042], [7.622, 0.019, 21.943], [5.872, 4.152, 21.649], [9.374, 6.681, 21.456], [9.371, 2.681, 23.049], [4.648, 8.202, 13.171], [4.077, 9.412, 18.112], [9.986, 8.373, 18.58], [0.712, 9.782, 17.88], [5.873, 6.68, 21.456], [9.373, 4.152, 21.658], [4.047, 4.236, 17.985], [4.21, 7.97, 19.616], [4.159, 5.462, 19.749], [7.581, 9.412, 18.006], [7.623, 5.267, 21.939], [7.618, 3.829, 23.469], [0.605, 5.715, 19.755], [0.622, 5.269, 21.945], [7.714, 4.261, 17.864], [2.508, 0.399, 17.833], [5.886, 5.388, 17.739], [0.661, 4.281, 18.093], [2.407, 1.709, 19.328], [7.26, 3.714, 15.813], [2.323, 3.081, 17.739], [2.369, 1.432, 21.459], [2.371, 9.405, 21.658], [9.342, 1.655, 19.293], [0.621, 0.322, 19.703], [3.776, 4.792, 15.876], [0.62, 0.019, 21.945], [5.874, 1.429, 21.459], [5.895, 6.815, 19.3], [2.368, 6.683, 21.461], [0.59, 2.886, 19.576], [4.122, 5.268, 21.94], [4.18, 2.824, 19.484], [4.124, 6.634, 23.415], [7.594, 8.0, 19.492], [9.371, 9.404, 21.653], [4.123, 3.827, 23.467], [5.847, 0.081, 17.977], [5.873, 9.401, 21.652], [5.827, 1.546, 19.319], [7.182, 1.062, 15.853], [7.536, 2.792, 19.224], [0.622, 1.387, 23.42], [1.986, 5.707, 13.99], [9.261, 6.786, 19.368], [2.372, 2.681, 23.045], [7.667, 0.312, 19.805], [7.621, 9.078, 23.47], [0.619, 9.079, 23.47], [4.095, 0.308, 19.847], [8.171, 8.437, 16.404], [2.511, 6.828, 19.415], [2.371, 7.932, 23.046], [4.123, 9.076, 23.469], [0.622, 3.829, 23.472], [7.597, 5.446, 19.733], [7.622, 1.386, 23.418], [9.304, 0.324, 17.761], [4.121, 1.385, 23.414], [2.372, 4.154, 21.656], [9.371, 1.432, 21.462], [5.872, 7.93, 23.042], [9.371, 7.93, 23.042], [1.652, 9.28, 13.521], [3.736, 6.152, 12.108], [3.744, 10.186, 14.316], [8.591, 7.878, 14.837], [9.498, 3.015, 17.602], [9.329, 5.524, 17.761], [0.023, 9.162, 11.76], [2.118, 8.432, 18.366], [5.562, 2.704, 17.392], [5.129, 7.076, 15.737], [0.695, 10.304, 15.837], [7.299, 4.985, 13.522], [0.475, 6.128, 14.978], [5.834, 8.116, 17.75], [5.089, 2.214, 14.822], [9.408, 1.549, 15.608], [3.872, 8.961, 16.214]]}, "run_times": ["melt and quench of 2 cells with the learned potential PET-MAD, 64 runs (161 atoms): 2,512 to 5,317 s each on 4 vCPUs (AMD EPYC, Intel Xeon).", "r²SCAN relaxation, 128 runs (161 atoms): 124 to 1,238 s each on 16 vCPUs (AMD EPYC, Intel Xeon).", "HSE06 single point, 4 runs (161 atoms): 548 to 778 s each on 16 vCPUs (AMD EPYC, Intel Xeon)."]}